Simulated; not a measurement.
{"formula": "Ru2Si3", "space_group": "Pbcn", "property": "a structure, formation energy and energy above competing phases from up to four learned potentials", "method": {"name": "a look by learned potentials, starting from the crystal as relaxed in r²SCAN", "program": "UPET 0.3.1; MACE 0.3.16; ASE 3.30", "run_in": "the learned potential PET-MAD", "as_run": ["Learned potentials relaxed the crystal again, with its symmetry kept, so the structure and all values here come from their relaxations and not from DFT's. They give no moments and no gap. This is PET-MAD's structure."], "in_general": "Up to four learned potentials, and not DFT, relax the crystal, its elements and its likeliest competing phases: PET-MAD 1.6 and PET-OMATPES, which learned r²SCAN, and PET-OMat and MACE-MPA-0, which learned PBE. The first that suits it gives the values. None has dispersion or tells magnetic orders apart. For nine in ten dense, nonmagnetic crystals, volume was within 1% of r²SCAN's, and energy above competing phases within 25 meV per atom. ASE relaxes each structure, and our own scripts compare their energies. A gas is taken as a solid, with a fixed correction to r²SCAN's gas in the potentials that learned that functional."}, "notes": ["potential | learned from | space group | volume (Å³ per atom) | formation energy (eV per atom) | height above the lowest mixture (meV per atom) | height above the formula's lowest other listed structure (meV per atom)", "Fixed settings of the potentials' relaxations of a crystal and its competing phases, unless a run says otherwise: BFGS moves the atoms and the cell together, in steps of up to 0.15 Å, until the forces are under 0.003 eV/Å or ten energies in a row lie within 0.04 meV per atom. It stops after 300 steps, or fewer in a cell of over 20 atoms, and has then settled only if its energy moved by under 2 meV per atom in the last fifth of those steps."], "structure": {"cell": {"a": 11.084, "b": 8.946, "c": 5.536}, "sites": [["Ru", "4c", 0, 0.0399, 0.25], ["Ru", "4c", 0, 0.5761, 0.25], ["Ru", "8d", 0.2456, 0.1877, 0.2372], ["Si", "8d", 0.0739, 0.2062, 0.9428], ["Si", "8d", 0.1328, 0.3972, 0.3964], ["Si", "8d", 0.1792, 0.0631, 0.5869]], "relaxed_in": "r²SCAN", "starting_structure": "a calculated one from the Materials Project"}, "values": {"volume_in_a_learned_potential_at_its_own_relaxed_structure_in_Å³_per_atom": 13.75, "formation_energy_in_a_learned_potential_at_its_own_relaxed_structures_in_eV_per_atom": -0.621, "energy_above_competing_phases_in_a_learned_potential_at_its_own_relaxed_structures_in_meV_per_atom": -27}, "notes_on_the_results": {"notes": ["Learned potentials relaxed the crystal again, with its symmetry kept, so the structure and all values here come from their relaxations and not from DFT's. They give no moments and no gap. This is PET-MAD's structure.", "Relaxed Ru₂Si₃: space group Pbcn, 40 atoms in the primitive cell, 13.75 Å³ per atom, 6.92 g/cm³", "{\"group\": \"Pbcn\", \"cell\": {\"a\": 11.084, \"b\": 8.944, \"c\": 5.547}, \"sites\": [[\"Ru\", \"4c\", 0, 0.0401, 0.25], [\"Ru\", \"4c\", 0, 0.5751, 0.25], [\"Ru\", \"8d\", 0.2459, 0.1873, 0.2373], [\"Si\", \"8d\", 0.0739, 0.2063, 0.9412], [\"Si\", \"8d\", 0.1302, 0.3929, 0.3972], [\"Si\", \"8d\", 0.1811, 0.0622, 0.5878]]}", "Neighbours: Ru1 has 8 Si at 2.38 to 2.75 Å and 4 Ru (2 at 2.86 and 2 at 3.03 Å). Ru2 has 6 Si (2 at 2.32, 2 at 2.37 and 2 at 2.45 Å) and 4 Ru (2 at 2.99 and 2 at 3.08 Å). Ru3 has 7 Si at 2.35 to 2.52 Å and 4 Ru (3 at 2.99 and 1 at 3.03 Å). Si1 has 5 Ru at 2.37 to 2.58 Å and 3 Si (1 at 2.63, 1 at 2.68 and 1 at 2.80 Å). Si2 has 4 Ru at 2.32 to 2.45 Å and 2 Si at 2.74 and 2.79 Å. Si3 has 5 Ru at 2.35 to 2.75 Å and 4 Si at 2.63 to 2.80 Å.", "PET-MAD | r²SCAN | Pbcn | 13.75 | −0.621 | −27 | −26", "PET-OMATPES | r²SCAN | Pbcn | 13.82 | −0.597 | −11 | −23", "PET-OMat | PBE | Pbcn | 13.98 | −0.581 | −19 | −14", "MACE-MPA-0 | PBE | Pbcn | 13.89 | −0.594 | −23 | −8", "Each potential's energies are on its own scale. It relaxed the elements too, and the listed phases that were likeliest to compete: 3 compounds of other formulas and one other structure of this formula. In PET-MAD the energy above these competing phases is −27 meV per atom, which is the height above the mixture.", "In PET-MAD, the lowest mixture is 60% RuSi₂ (from the Materials Project, space group Cmce) and 40% RuSi (from the Materials Project, space group Pm-3m), by atoms. In PET-OMATPES, PET-OMat and MACE-MPA-0, it is 60% RuSi₂ (from the Materials Project, space group Cmce) and 40% RuSi (from the Materials Project, space group P2_13), by atoms. In each potential, the formula's lowest other listed structure is Ru₂Si₃ (from the Materials Project, space group P-4c2).", "Relaxing the crystal took 15 steps in PET-MAD, 14 steps in PET-OMATPES (from PET-MAD's result), 12 steps in PET-OMat and 16 steps in MACE-MPA-0."]}, "run_times": {"this_calculation": ["The learned potentials MACE-MPA-0, PET-MAD, PET-OMat and PET-OMATPES, relaxation in each, 9 runs: from 20 s (2 atoms) to 68 s (40 atoms) on 4 vCPUs, summing to 6.4 min."]}}